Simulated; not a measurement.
{"formula": "Co5Ni2Ga", "space_group": "Amm2", "property": "plasma frequency and Fermi velocity", "method": {"name": "r²SCAN", "program": "The DFT code and BoltzTraP2 26.3.1", "known_error": "In our tests on 28 metals, its plasma frequencies missed the measured ones by 13% in the median and were mostly too high, most of all in the magnets Fe and FeSn, at 1.7 and 2.6 times the measured."}, "notes": ["BoltzTraP2 interpolated the bands from 2592 irreducible k-points. The sums over the Fermi surface are at 300 K, without spin–orbit coupling. The plasma frequency is Drude's, unscreened. All electrons are taken to have one mean free path λ, which isn't calculated. Correlations that make electrons heavier are left out.", "These are the figures of the magnetic order that is given, and can change much with that order.", "The remaining notes are on the crystal's structure and ground state.", "r²SCAN puts the magnetic metals Cr, Fe and Co too low in energy beside many of their compounds, so one that has been made can seem unstable, most of all where that element is among its competing phases.", "r²SCAN can give a metal moments that are too large, or that the real one lacks, and can choose the wrong order."], "values": {"plasma_frequency_eV": 4.39, "rms_fermi_velocity_1e5_m_per_s": 2.94, "resistivity_times_mean_free_path_1e-16_ohm_m2": 12.4, "lowest_plasma_frequency_eV": 3.77, "highest_plasma_frequency_eV": 5.12, "resistivity_times_mean_free_path_along_best_axis_1e-16_ohm_m2": 10.9, "resistivity_times_mean_free_path_along_worst_axis_1e-16_ohm_m2": 16.4, "spin_polarisation_of_current_percent": 78}, "structure": {"cell": {"a": 4.059, "b": 4.92, "c": 8.793}, "sites": [["Co", "2a", 0, 0, 0], ["Co", "4d", 0, 0.2499, 0.2535], ["Co", "4e", 0.5, 0.2454, 0.9059], ["Ni", "2a", 0, 0, 0.4978], ["Ni", "2b", 0.5, 0, 0.1592], ["Ga", "2b", 0.5, 0, 0.652]], "relaxed_in": "r²SCAN", "starting_structure": "a calculated one from the Open Quantum Materials Database"}, "ground_state": {"method": "r²SCAN", "program": "dft", "energy_above_hull_meV_per_atom": 84, "magnetic_order": "ferromagnetic"}, "notes_on_the_results": {"notes": ["The plasma frequency is 5.12 eV along a, 4.18 along b and 3.77 along c, with a root mean square of 4.39.", "The resistivity times λ is 10.9 × 10⁻¹⁶ Ω m² along b, 11.2 along a and 16.4 along c, with a harmonic mean of 12.4.", "The mean plasma frequency is 4.14 eV for the majority spin and 1.46 eV for the minority spin, which add in squares. In these sums the two spins have 0.14 and 0.80 states per eV and atom, with root-mean-square velocities of 7.20 and 1.06 × 10⁵ m/s. With one relaxation time, the current's spin polarisation is 78%, in favour of the majority spin."]}, "run_times": {"this_property": ["r²SCAN single point with band energies, 12 runs (8 atoms, 960 k-points, spin-polarised): from 28 s (bands at 150 k-points) to 56 s (bands at 519 k-points) on 16 vCPUs (AMD EPYC), summing to 8.3 min.", "BoltzTraP2, band interpolation and Boltzmann transport, 4 runs (8 atoms, 12 bands): from 24 s (150 irreducible k-points) to 56 s (2,592 irreducible k-points) on 4 vCPUs (AMD EPYC), summing to 2.4 min.", "Together these used 2.4 vCPU-hours."]}}